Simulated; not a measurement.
{"material": "amorphous B₅₈Si₂₅H₉C₈ at 1.872 g/cm³", "nominal_atomic_percent": {"B": 58.0, "C": 8.0, "H": 9.0, "Si": 25.0}, "how_its_cells_were_made": "Learned potentials (NEPs) cooled 6 melts of about 106 atoms (starting temperature 2300 to 2800 K) at 4.9 to 6.2 K/ps, at the stated density. Of several coolings of each, the amorphous one of lowest energy was annealed by the learned potential PET-MAD. The amorphous ones were 6 from NEP89. VASP, in r²SCAN+rVV10 without spin, then relaxed each glass's atoms at 0 K. Springs hindered gas molecules from forming while it was hot. The density is an input. So fast a quench leaves far more dangling bonds than a real film has, and the composition may really crystallise or unmix.", "cells": 6, "density": {"method": "It's an input.", "g_per_cm3": 1.87}, "pressure": {"method": "The static pressure at that density, in r²SCAN+rVV10 by our DFT code.", "known_error": "It was within 1.5 GPa of VASP's in 19 films. It depends on the quench, and isn't a prediction of a deposited film's stress.", "gpa": -4.3}, "thermal_conductivity": {"method": "Calculated by the harmonic theory of Allen and Feldman, in r²SCAN+rVV10 without spin, by our plane-wave PAW DFT code. That relaxed each cell's atoms again at its volume, to 0.003 eV/Å, and found its force constants by perturbation theory, at 500 eV and the k-point (¼, ¼, ¼). They were interpolated to 4×4×4 wavevectors, with the long-ranged forces of the Born charges. Those forces are left out in cells 1, 2, 3, 5 and 6, where the filled and empty levels at that k-point, which may be a defect's, lie within 0.5 eV, and the levels there are smeared by 0.05 eV. A mode's diffusivity sums its couplings to the others by the heat flux, and we gave that sum's delta function a Gaussian's standard deviation of 1.7 to 1.8 meV, which is four spacings of the lower half of the modes. The modes have Bose–Einstein statistics, and the structure is frozen at every temperature. Anharmonicity, the long free paths of sound waves, any electrons' heat and a film's interfaces are left out.", "known_error": "It failed its check, and can read far too low. For 17 films of silicon nitride, silicon and carbon at room temperature, it gave a median 0.7 of the measured value, and 0.4 to 1.0 for eight in ten. It told them apart no better than one constant does. Hydrogenated silicon came out at a third of the measured value, and a bulk diamond-like carbon at under a tenth. Three carbon films read 0.8 to 1.5 at room temperature, and 0.4 to 0.9 at 100 K.", "numerical_tests": "In tests on ten networks' cells, more k-points moved the value at 300 K by 1% or less, and the Born charges' forces by up to 3%. Twice the atoms raised silicon's by 11%. VASP's force constants, with our own sum, agreed within about 1% in one cell.", "cautions": ["Some of these results are doubtful; see the notes after them."], "at_300_k_w_per_m_k": 0.667, "its_standard_error_over_the_cells": 0.01, "by_cell_at_300_k_w_per_m_k": {"1": 0.676, "2": 0.713, "3": 0.695, "4": 0.613, "5": 0.659, "6": 0.643}, "thermal_diffusivity_at_300_k_mm2_per_s": 0.363, "by_temperature_w_per_m_k": {"100 K": 0.314, "150 K": 0.456, "200 K": 0.554, "250 K": 0.62, "300 K": 0.667, "400 K": 0.724, "500 K": 0.755, "600 K": 0.774}, "notes_on_the_results": {"cautions": ["In cells 2, 3, 4, 5 and 6, halving or doubling the Gaussian changes the value at 100 K by 14 to 19%."]}}, "minimum_thermal_conductivity": {"method": "Cahill and Pohl's formula, for comparison, with the speeds of sound from Voigt's averages of VASP's r²SCAN+rVV10 elastic constants. For those a learned potential proposed how the ions follow a strain.", "known_error": "For 17 films, the value at 300 K was a median 0.75 of the measured one, and 0.55 to 1.5 for eight in ten. It told them apart no better than one constant does.", "longitudinal_and_transverse_speeds_km_per_s": [8.38, 5.17], "at_300_k_w_per_m_k": 1.4, "at_high_temperature_w_per_m_k": 1.9}, "thermodynamics": {"method": "Our harmonic sums over the same r²SCAN+rVV10 modes of our DFT code, at constant volume.", "known_error": "They weren't checked against measurements. They leave out anharmonicity, expansion, the glass transition and the configurational entropy.", "heat_capacity_j_per_g_k": {"100 K": 0.25, "150 K": 0.459, "200 K": 0.658, "250 K": 0.834, "300 K": 0.98, "400 K": 1.2, "500 K": 1.33, "600 K": 1.43}, "vibrational_entropy_at_300_k_j_per_k_and_mole_of_atoms": 10.8, "zero_point_energy_mev_per_atom": 115.0}, "vibrations": {"method": "Our sums over the same harmonic r²SCAN+rVV10 modes and Allen–Feldman diffusivities of our DFT code, with the cells pooled. A participation ratio is 1 where all atoms share a mode's energy equally.", "known_error": "They weren't checked against measurements. In four cells of various glasses, VASP's wavenumbers agreed within about 5 cm⁻¹ (root mean square). So small a cell describes the lowest band poorly, and overstates a localised mode's participation ratio.", "columns": ["per cent of the modes", "their mean diffusivity in mm²/s", "per cent of the conductivity at 300 K", "their mean participation ratio at Γ", "per cent of the infrared intensity at Γ, by the Born charges of cell 4"], "by_wavenumber_per_cm": {"0 to 200": [10.2, 0.837, 40.2, 0.24, 2.5], "200 to 400": [22.6, 0.446, 41.6, 0.34, 10.5], "400 to 600": [21.8, 0.195, 13.5, 0.33, 18.1], "600 to 800": [20.4, 0.084, 3.6, 0.24, 19.0], "800 to 1000": [17.1, 0.043, 1.0, 0.14, 22.2], "1000 to 1200": [3.5, 0.011, 0.0, 0.05, 6.1], "1200 to 1400": [1.3, 0.003, 0.0, 0.03, 1.8], "1400 to 1600": [0.2, 0.0, 0.0, 0.02, 0.0], "1600 to 1800": [0.1, 0.0, 0.0, 0.02, 0.0], "1800 to 2000": [0.2, 0.003, 0.0, 0.01, 12.0], "2000 to 2200": [0.1, 0.0, 0.0, 0.01, 0.0], "2200 to 2400": [0.1, 0.0, 0.0, 0.01, 0.6], "2400 to 2600": [1.4, 0.001, 0.0, 0.01, 6.6], "2600 to 2800": [0.7, 0.001, 0.0, 0.01, 0.5], "2800 to 3000": [0.3, 0.0, 0.0, 0.01, 0.0], "3000 to 3200": [0.2, 0.0, 0.0, 0.01, 0.0]}}, "run_times": ["r²SCAN+rVV10 relaxation, perturbation theory and Allen–Feldman sums in our DFT code, 5 runs (105 to 107 atoms): 330 to 475 s each on 16 vCPUs (AMD EPYC).", "r²SCAN+rVV10 relaxation, perturbation theory with a field and Allen–Feldman sums in our DFT code (105 atoms): 540 s on 16 vCPUs (AMD EPYC)."]}